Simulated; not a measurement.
{"material": "amorphous SiO₂/largely crystalline HfO₂ with an oxide layer of 50% Ra and 50% Th", "family": "dipole layers between amorphous silica and largely crystalline hafnia", "design": {"dopant": "Ra", "codopant": "Th", "share": 50}, "added_cations_1e14_per_cm2": {"Ra": 3.63, "Th": 3.63}, "method": "Learned potentials made this structure. NEP89 quenched the two films, and PET-MAD relaxed them, and then, with every mass set to 25 u, melted the middle of the stack at 5000 K, held it at 3200 K for 4.5 ps, cooled it to 1400 K in 9 ps and then to 100 K, and relaxed it. r²SCAN at 500 eV (PAW, Γ point, dipole correction) then relaxed it for up to 12 steps, towards 0.12 eV/Å. Atoms tagged 0 stayed where the potentials put them, and those tagged 2 moved as one body. The undoped stacks' and crystalline oxides' values were calculated beforehand in the DFT code, with the same PAW files. A threshold shift is the vacuum step of a blank, which is the same stack with a layer of HfO₂, less this stack's.", "check_against_measurements": "This method missed its check: for six elements, differences between mean shifts were 0.32 V off, where 0.25 was allowed and predicting no change gives 0.44. That supports a large change's direction, and not its size. The other quantities are unchecked. No measured shift was compared for Ra. No measured shift was compared for Th.", "limits": "There is no silicon channel, gate metal or fixed charge, and the layer was put at the interface by hand. The potentials have no explicit long-range electrostatics. PET-MAD's energies favour large dipoles more than r²SCAN's do, so it probably exaggerates differences between layers. The slab's free faces can set its gap. The melt's height is fixed by an assumed volume for each oxide, which the added thickness mostly repeats.", "note": "This is one small glass. Its step scatters from glass to glass by 0.6 to 1.2 V, depending on the layer, so only the mean of many is a prediction. A state's shares are as the DFT code divides it among the atoms, and another division would give other shares.", "zero_of_the_shifts": "The blank only adds HfO₂ to HfO₂, which should shift nothing, yet its vacuum step lies 0.26 ± 0.05 V from that of the stack with no layer, for an unknown cause. So the zero of these shifts is unsure by about that much, and those from the blank were mostly more negative than the measured ones.", "threshold_shift_of_all_cells_V": {"mean": -0.759, "standard_error": 0.076, "cells": 128, "mean_from_the_stack_with_no_layer": -0.494}, "r2SCAN": {"vacuum_step_hafnia_less_silica_eV": -0.646, "slab_gap_eV": 3.99, "highest_filled_state_shares": {"Si": 0.0, "O": 0.88, "Hf": 0.02, "Ra": 0.03, "Th": 0.07}, "lowest_empty_state_shares": {"Si": 0.05, "O": 0.52, "Hf": 0.18, "Ra": 0.04, "Th": 0.2}, "threshold_shift_V": -0.834, "largest_force_left_eV_per_angstrom": 0.46, "dopants": {"Ra": {"effective_coordination_number": 6.16, "oxygen_bond_angstrom": 2.815, "share_of_its_oxygens_on_Si": 0.57, "share_of_its_oxygens_on_Hf": 0.48}, "Th": {"effective_coordination_number": 4.97, "oxygen_bond_angstrom": 2.305, "share_of_its_oxygens_on_Si": 0.7, "share_of_its_oxygens_on_Hf": 0.35}}, "Si_O_Si_bridges": 40, "oxygens_on_one_Si": 17, "O_O_bonds": 0}, "structure_from_the_learned_potentials": {"cell_angstrom": [10.5, 10.5, 30.0], "elements": "Si O Si O O O O O O Si O O Si O O O Si O O O Si O O O Si O O O O O Si O Si Si Si Si Si Si O O O O O Si Si O O O Si O O Si O Si Si O O Si O Si O O O O Si O O O O O Si O O Hf O O O O O O O O Hf Hf O Hf O O Hf O O O O O O O O O Hf Hf Hf Hf Hf Hf Hf O Hf O O O O O Hf Hf Hf Hf O O O Hf O O O Hf O O O Hf O O O O O Hf Hf O O O O Hf O Hf O O O Ra Ra O Th O O Th Th O O O O O Ra O O O Ra Th", "tags": "00101001100001000111111100000101000011100011011011010110011001000110111021122122111211212121211222121211122111121121221122221122221212211212122111111111111111111111", "positions_angstrom": [[4.132, 8.754, 5.998], [2.688, 8.373, 5.296], [1.913, 4.738, 10.865], [7.721, 10.191, 6.359], [9.478, 10.48, 15.871], [3.812, 10.216, 6.606], [1.936, 1.716, 6.116], [2.621, 1.058, 11.076], [2.154, 3.434, 9.909], [5.612, 3.394, 6.71], [0.353, 2.418, 8.206], [10.269, 0.332, 6.712], [8.254, 7.881, 8.533], [9.482, 2.865, 10.39], [8.756, 3.938, 7.968], [3.432, 5.638, 8.416], [9.342, 2.672, 8.799], [1.942, 1.117, 14.249], [7.636, 7.054, 12.608], [1.618, 8.803, 12.96], [4.416, 6.43, 10.991], [5.454, 5.394, 10.253], [8.927, 5.261, 11.285], [1.442, 6.036, 9.952], [0.407, 1.832, 6.668], [3.043, 1.366, 8.385], [9.001, 9.326, 8.516], [4.945, 4.82, 6.286], [0.233, 7.231, 5.617], [4.532, 2.739, 10.399], [9.237, 6.753, 6.056], [3.585, 7.599, 10.045], [8.638, 3.799, 6.341], [2.546, 6.866, 9.041], [3.883, 5.871, 6.861], [1.753, 7.31, 6.143], [5.792, 0.2, 13.991], [7.26, 6.164, 13.912], [10.23, 10.45, 12.167], [9.83, 2.774, 5.84], [2.514, 5.866, 5.966], [5.71, 3.415, 8.314], [8.932, 2.997, 12.802], [1.608, 2.143, 15.517], [7.04, 8.724, 6.14], [4.839, 7.455, 12.123], [0.245, 2.828, 14.835], [8.46, 1.379, 8.321], [5.676, 3.784, 9.894], [9.998, 7.749, 11.674], [4.424, 7.41, 6.886], [8.542, 9.392, 15.113], [5.634, 8.903, 5.336], [8.669, 6.86, 11.399], [8.474, 3.716, 11.424], [9.16, 6.843, 7.679], [8.917, 5.226, 5.628], [3.083, 2.086, 9.89], [7.983, 7.37, 10.019], [3.354, 1.25, 6.817], [6.888, 8.104, 7.661], [3.304, 5.349, 11.538], [7.098, 3.296, 6.044], [4.581, 2.198, 6.306], [8.854, 0.055, 7.472], [5.51, 0.195, 12.367], [7.009, 3.439, 10.765], [1.863, 7.658, 7.763], [8.051, 8.292, 16.198], [9.664, 8.732, 14.086], [10.496, 8.94, 12.676], [8.114, 7.74, 5.393], [9.15, 1.622, 24.65], [6.664, 5.286, 19.305], [10.489, 8.385, 20.604], [6.341, 1.62, 24.7], [9.151, 5.124, 24.647], [7.956, 8.83, 20.98], [1.411, 3.371, 22.888], [3.906, 8.621, 24.651], [5.29, 5.307, 20.832], [8.032, 4.948, 20.89], [1.394, 8.595, 19.228], [10.445, 10.369, 24.276], [2.832, 7.211, 18.942], [4.022, 3.628, 20.524], [3.901, 1.627, 24.646], [2.69, 10.308, 18.99], [7.778, 1.622, 23.177], [5.577, 0.383, 19.745], [3.942, 6.87, 22.691], [5.93, 6.737, 14.562], [9.157, 8.623, 24.65], [5.55, 3.608, 19.06], [3.069, 1.65, 20.978], [3.898, 5.125, 24.651], [6.34, 5.12, 24.701], [3.936, 3.378, 22.691], [1.548, 1.563, 19.267], [5.195, 6.871, 24.277], [9.364, 1.019, 17.568], [2.53, 5.122, 23.175], [9.608, 3.196, 20.642], [9.49, 6.605, 20.633], [6.532, 9.138, 19.388], [6.661, 3.372, 22.887], [10.448, 6.871, 24.272], [3.297, 6.969, 16.103], [7.044, 5.572, 17.219], [0.387, 1.621, 20.949], [8.03, 2.267, 16.792], [9.187, 3.37, 22.693], [4.055, 6.925, 20.546], [8.918, 6.637, 17.045], [7.778, 5.122, 23.176], [3.945, 10.28, 20.647], [9.19, 10.37, 22.693], [1.092, 5.122, 24.698], [0.057, 5.015, 20.311], [9.317, 10.373, 20.589], [1.091, 1.62, 24.704], [6.347, 8.623, 24.702], [6.664, 10.37, 22.885], [5.19, 3.372, 24.274], [10.132, 2.559, 18.746], [5.174, 8.636, 20.836], [6.666, 6.873, 22.89], [5.198, 10.37, 24.275], [1.414, 10.372, 22.888], [3.941, 10.368, 22.694], [8.349, 6.811, 19.02], [9.191, 6.873, 22.69], [4.491, 9.683, 14.385], [2.533, 8.623, 23.177], [2.527, 1.622, 23.177], [8.254, 1.637, 21.003], [2.813, 5.149, 21.004], [1.417, 6.873, 22.883], [2.638, 8.628, 21.049], [10.441, 3.37, 24.277], [0.184, 10.398, 18.943], [7.783, 8.622, 23.178], [1.098, 8.62, 24.7], [5.63, 7.026, 19.0], [2.793, 3.107, 18.94], [5.246, 1.613, 17.303], [1.782, 9.118, 15.71], [8.168, 10.421, 18.814], [0.56, 1.955, 12.521], [0.268, 7.611, 17.743], [5.664, 1.66, 14.644], [5.336, 7.374, 16.574], [3.754, 9.441, 12.228], [7.238, 10.028, 14.389], [9.816, 4.896, 16.772], [5.692, 9.326, 17.555], [6.995, 4.574, 13.644], [1.118, 4.142, 12.118], [1.836, 5.136, 17.512], [8.564, 6.06, 14.908], [2.817, 3.183, 15.74], [1.186, 1.397, 16.936], [4.449, 3.825, 13.725], [8.64, 3.736, 15.222]]}, "structure_after_r2SCAN": {"cell_angstrom": [10.5, 10.5, 30.0], "elements": "Si O Si O O O O O O Si O O Si O O O Si O O O Si O O O Si O O O O O Si O Si Si Si Si Si Si O O O O O Si Si O O O Si O O Si O Si Si O O Si O Si O O O O Si O O O O O Si O O Hf O O O O O O O O Hf Hf O Hf O O Hf O O O O O O O O O Hf Hf Hf Hf Hf Hf Hf O Hf O O O O O Hf Hf Hf Hf O O O Hf O O O Hf O O O Hf O O O O O Hf Hf O O O O Hf O Hf O O O Ra Ra O Th O O Th Th O O O O O Ra O O O Ra Th", "tags": "00101001100001000111111100000101000011100011011011010110011001000110111021122122111211212121211222121211122111121121221122221122221212211212122111111111111111111111", "positions_angstrom": [[4.132, 8.754, 5.998], [2.688, 8.373, 5.296], [1.958, 4.765, 10.864], [7.721, 10.191, 6.359], [9.496, 10.329, 15.668], [3.812, 10.216, 6.606], [1.936, 1.716, 6.116], [2.602, 1.09, 11.01], [2.176, 3.488, 9.847], [5.612, 3.394, 6.71], [0.353, 2.418, 8.206], [10.269, 0.332, 6.712], [8.254, 7.881, 8.533], [9.462, 2.885, 10.391], [8.756, 3.938, 7.968], [3.432, 5.638, 8.416], [9.342, 2.672, 8.799], [1.984, 1.01, 14.048], [7.681, 7.101, 12.501], [1.728, 8.657, 12.713], [4.488, 6.444, 10.936], [5.514, 5.383, 10.219], [8.99, 5.209, 11.226], [1.454, 6.055, 9.96], [0.407, 1.832, 6.668], [3.043, 1.366, 8.385], [9.001, 9.326, 8.516], [4.945, 4.82, 6.286], [0.233, 7.231, 5.617], [4.514, 2.767, 10.407], [9.237, 6.753, 6.056], [3.629, 7.606, 9.984], [8.638, 3.799, 6.341], [2.546, 6.866, 9.041], [3.883, 5.871, 6.861], [1.753, 7.31, 6.143], [5.986, 0.145, 13.794], [7.257, 5.934, 13.557], [10.352, 10.336, 11.943], [9.83, 2.774, 5.84], [2.514, 5.866, 5.966], [5.71, 3.415, 8.314], [9.0, 2.768, 12.754], [1.665, 2.03, 15.326], [7.04, 8.724, 6.14], [4.962, 7.511, 11.999], [0.302, 2.741, 14.704], [8.46, 1.379, 8.321], [5.699, 3.768, 9.881], [10.07, 7.671, 11.457], [4.424, 7.41, 6.886], [8.64, 9.269, 14.796], [5.634, 8.903, 5.336], [8.717, 6.796, 11.297], [8.338, 3.73, 11.566], [9.16, 6.843, 7.679], [8.917, 5.226, 5.628], [3.084, 2.131, 9.859], [7.947, 7.314, 9.972], [3.354, 1.25, 6.817], [6.888, 8.104, 7.661], [3.365, 5.386, 11.493], [7.098, 3.296, 6.044], [4.581, 2.198, 6.306], [8.854, 0.055, 7.472], [5.501, 0.292, 12.223], [7.034, 3.313, 10.631], [1.863, 7.658, 7.763], [7.988, 8.142, 15.768], [9.846, 8.601, 13.886], [10.617, 8.837, 12.449], [8.114, 7.74, 5.393], [9.056, 1.625, 24.383], [6.526, 5.311, 19.03], [10.383, 8.354, 20.366], [6.247, 1.623, 24.434], [9.057, 5.128, 24.381], [7.859, 8.805, 20.744], [1.317, 3.374, 22.622], [3.812, 8.624, 24.384], [5.161, 5.34, 20.547], [7.871, 5.048, 20.656], [1.294, 8.564, 18.999], [10.351, 10.372, 24.01], [2.632, 7.138, 18.722], [3.927, 3.624, 20.252], [3.807, 1.63, 24.379], [2.647, 10.264, 18.711], [7.685, 1.625, 22.911], [5.533, 0.302, 19.481], [3.848, 6.873, 22.425], [5.824, 6.068, 14.235], [9.063, 8.626, 24.384], [5.49, 3.59, 18.85], [3.031, 1.634, 20.698], [3.804, 5.128, 24.385], [6.246, 5.123, 24.435], [3.842, 3.381, 22.425], [1.53, 1.553, 18.984], [5.101, 6.874, 24.01], [9.349, 0.892, 17.35], [2.436, 5.126, 22.909], [9.586, 3.144, 20.366], [9.326, 6.6, 20.354], [6.462, 9.036, 19.101], [6.567, 3.375, 22.621], [10.354, 6.874, 24.006], [3.399, 7.081, 15.86], [7.01, 5.536, 16.969], [0.388, 1.667, 20.712], [8.037, 2.152, 16.594], [9.093, 3.373, 22.427], [3.91, 6.907, 20.256], [8.858, 6.565, 16.804], [7.684, 5.125, 22.91], [3.89, 10.254, 20.369], [9.096, 10.373, 22.426], [0.998, 5.125, 24.432], [-0.107, 5.022, 20.012], [9.221, 10.318, 20.34], [0.997, 1.623, 24.438], [6.254, 8.626, 24.436], [6.571, 10.374, 22.618], [5.097, 3.375, 24.008], [10.095, 2.482, 18.484], [5.078, 8.575, 20.539], [6.572, 6.876, 22.624], [5.104, 10.373, 24.009], [1.32, 10.375, 22.622], [3.847, 10.371, 22.427], [8.183, 6.918, 18.742], [9.097, 6.876, 22.424], [4.805, 9.537, 14.273], [2.44, 8.626, 22.91], [2.433, 1.625, 22.911], [8.205, 1.624, 20.732], [2.701, 5.13, 20.761], [1.323, 6.876, 22.616], [2.538, 8.638, 20.796], [10.347, 3.373, 24.01], [0.13, 10.377, 18.762], [7.689, 8.625, 22.912], [1.004, 8.623, 24.433], [5.433, 7.002, 18.608], [2.713, 3.13, 18.682], [5.263, 1.571, 17.123], [1.724, 9.085, 15.528], [8.12, 10.336, 18.568], [0.564, 1.907, 12.307], [0.132, 7.6, 17.487], [5.937, 1.578, 14.501], [5.438, 7.436, 16.091], [3.803, 9.458, 12.128], [7.472, 9.956, 13.917], [9.788, 4.849, 16.551], [5.783, 9.303, 17.232], [7.258, 4.443, 12.848], [1.226, 4.118, 12.124], [1.847, 5.144, 17.142], [8.464, 5.832, 14.652], [2.913, 3.01, 15.541], [1.208, 1.272, 16.724], [4.492, 3.552, 13.445], [8.698, 3.583, 15.059]]}, "run_times": ["melt and quench of 2 cells with the learned potential PET-MAD, 64 runs (164 atoms): 2,146 to 8,077 s each on 4 vCPUs (AMD EPYC, Intel Xeon).", "r²SCAN relaxation, 128 runs (164 atoms): 296 to 2,464 s each on 16 vCPUs (AMD EPYC, Intel Xeon).", "HSE06 single point, 4 runs (164 atoms): 992 to 1,272 s each on 16 vCPUs (Intel Xeon)."]}